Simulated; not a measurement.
{"formula": "BaP2", "space_group": "P2_1/c", "property": "Seebeck coefficient against doping and temperature", "of": {"carriers": "electrons"}, "method": {"name": "Boltzmann equation at a constant relaxation time, on r²SCAN's bands with spin–orbit coupling and without rVV10", "program": "The DFT code and BoltzTraP2 26.3.1", "known_error": "In our tests on 18 doped crystals with gaps under 1 eV in r²SCAN, it missed 76 measured coefficients by 24 μV/K in the median, and nine in ten by under 100. Our checks add no k-points between the lines that a note describes, so a value can occasionally be off by several times what they show, above all where many bands cross near an edge, as in a supercell."}, "notes": ["Each mass is that of one parabolic band with as many electrons and the same conductivity or Seebeck coefficient. Those are of the electrons alone, and count the undoped crystal's own among them.", "The values without an axis are for grains of all orientations side by side. In so low a symmetry the axes are the conductivity's principal ones, which are found anew at each doping and temperature.", "While one sign of carrier conducts, the coefficient depends on how the relaxation time changes with energy, and not on its length. The second set of values has scattering in proportion to the density of states, which in doped crystals missed measurements by more, nearly always falling short, and sometimes had the wrong sign.", "Doping only moves the Fermi level in the static crystal's bands, which is crude at 10²¹ per cm³. Phonon drag and polarons are left out, and whether the crystal can be so doped or so heated isn't calculated."], "caution": "Some of these results are doubtful; see the notes after them.", "structure": {"cell": {"a": 6.372, "b": 12.17, "c": 7.711, "beta": 126.73}, "sites": [["Ba", "2a", 0, 0, 0], ["Ba", "4e", 0.2731, 0.1611, 0.6666], ["P", "4e", 0.1764, 0.7054, 0.3473], ["P", "4e", 0.32, 0.6263, 0.9686], ["P", "4e", 0.4319, 0.6075, 0.3045]], "relaxed_in": "r²SCAN+rVV10", "starting_structure": "a calculated one from the Materials Project"}, "values": {"net_doping_per_cm3": [1e+18, 1e+19, 1e+20, 1e+21], "seebeck_coefficient_microvolt_per_K": {"300 K": [-425, -233, -81, -44], "600 K": [-518, -324, -149, -74], "900 K": [-316, -383, -211, -98]}, "seebeck_coefficient_with_scattering_by_density_of_states_microvolt_per_K": {"300 K": [-378, -189, -51, 19], "600 K": [-463, -268, -91, 30], "900 K": [-422, -314, -129, 16]}, "seebeck_coefficient_by_axis_microvolt_per_K": {"best conducting": {"300 K": [-426, -233, -81, -37], "600 K": [-514, -320, -141, -62], "900 K": [-316, -370, -195, -86]}, "second": {"300 K": [-422, -230, -78, -51], "600 K": [-518, -325, -155, -87], "900 K": [-364, -395, -225, -110]}, "third": {"300 K": [-429, -237, -84, -44], "600 K": [-526, -334, -161, -75], "900 K": [-244, -395, -229, -99]}}, "conductivity_over_relaxation_time_1e18_per_ohm_m_s": {"300 K": [0.051, 0.51, 4.8, 32], "600 K": [0.048, 0.48, 4.5, 29], "900 K": [0.098, 0.43, 4.0, 26]}, "conductivity_over_relaxation_time_by_axis_1e18_per_ohm_m_s": {"best conducting": {"300 K": [0.079, 0.79, 7.5, 38], "600 K": [0.074, 0.74, 6.9, 35], "900 K": [0.14, 0.64, 5.7, 31]}, "second": {"300 K": [0.049, 0.48, 4.4, 36], "600 K": [0.045, 0.45, 4.2, 33], "900 K": [0.09, 0.41, 3.8, 29]}, "third": {"300 K": [0.026, 0.26, 2.6, 22], "600 K": [0.026, 0.26, 2.5, 19], "900 K": [0.06, 0.25, 2.3, 17]}}, "undoped_seebeck_coefficient_microvolt_per_K": {"600 K": -251, "900 K": -182}, "undoped_seebeck_coefficient_with_scattering_by_density_of_states_microvolt_per_K": {"600 K": -591, "900 K": -417}, "undoped_seebeck_coefficient_by_axis_microvolt_per_K": {"best conducting": {"600 K": -315, "900 K": -186}, "second": {"600 K": -303, "900 K": -250}, "third": {"600 K": -41, "900 K": -79}}, "undoped_conductivity_over_relaxation_time_1e18_per_ohm_m_s": {"600 K": 0.0036, "900 K": 0.08}, "undoped_conductivity_over_relaxation_time_by_axis_1e18_per_ohm_m_s": {"best conducting": {"600 K": 0.0052, "900 K": 0.12}, "second": {"600 K": 0.0032, "900 K": 0.072}, "third": {"600 K": 0.0024, "900 K": 0.053}}, "undoped_carriers_of_each_sign_per_cm3": {"600 K": 5.2e+16, "900 K": 1.3e+18}, "fermi_level_above_the_conduction_band_bottom_eV": {"300 K": [-0.06, 0.0, 0.12, 0.4], "600 K": [-0.18, -0.06, 0.1, 0.37], "900 K": [-0.28, -0.15, 0.05, 0.34]}, "conductivity_mass_in_electron_masses": {"300 K": [0.55, 0.55, 0.58, 0.88], "600 K": [0.58, 0.59, 0.62, 0.97], "900 K": [0.66, 0.67, 0.71, 1.1]}, "seebeck_mass_in_electron_masses": {"300 K": [0.59, 0.59, 0.6, 1.5], "600 K": [0.61, 0.62, 0.65, 1.3], "900 K": [0.7, 0.71, 0.76, 1.2]}, "highest_power_factor_over_relaxation_time_1e10_W_per_m_K2_s": {"300 K": 6.2, "600 K": 16, "900 K": 25}, "doping_at_that_power_factor_per_cm3": {"300 K": 1e+21, "600 K": 9e+20, "900 K": 8e+20}, "seebeck_coefficient_at_that_power_factor_microvolt_per_K": {"300 K": -44, "600 K": -76, "900 K": -109}, "with_a_coefficient_of_at_least_100_microvolt_per_K": {"highest_power_factor_over_relaxation_time_1e10_W_per_m_K2_s": {"300 K": 3.5, "600 K": 11}, "doping_at_that_power_factor_per_cm3": {"300 K": 4e+19, "600 K": 3e+20}, "seebeck_coefficient_at_that_power_factor_microvolt_per_K": {"300 K": -130, "600 K": -100}}, "gap_of_these_bands_eV": 0.75}, "ground_state": {"method": "r²SCAN+rVV10", "program": "dft", "energy_above_hull_meV_per_atom": 0, "magnetic_order": "none"}, "notes_on_the_results": {"notes": ["The undoped crystal's own electrons and holes change the coefficient by 10 μV/K or more up to 10¹⁹ per cm³ at 900 K, and the second set's often at heavier doping and lower temperature too. Those values hang on the gap, and on giving electrons and holes the same relaxation time. r²SCAN usually makes a gap too narrow. HSE06 gives these bands a gap of 1.12 eV.", "The bands have a gap of 0.75 eV, against a gap of 0.75 eV without spin–orbit coupling.", "The sums count the calculated bands' states within 1.2 eV of the band edges, with BoltzTraP2's limit on the Fermi function's argument (fd._FD_XMAX) set to 60. For the second set, our script finds the mean squared velocity at each energy in bins of 0.005 meV, on up to eight randomly shifted k-meshes.", "BoltzTraP2 interpolated the bands from 918 k-points that symmetry leaves distinct, and misses further points near the edges by about 1 meV. The crystal's lattice planes lie up to 12.2 Å apart, so each k-point near a band edge was put on a line of 16 across the zone, at right angles to those planes. As a check, the sums were repeated with lines of half as many, and with a Fourier series that is smoother from one line to the next, each time with other random shifts. That changes the given tables of Seebeck coefficients and conductivities by 2% or less, with a coefficient's size taken as at least 86 μV/K and at most 500.", "The undoped values hang on the gap, and the coefficient above all on the assumption that electrons and holes have the same relaxation time. At 600 K they hold only for a perfect crystal, since a real one's defects can outnumber so few carriers. At 300 K so few carriers cross the gap that they aren't given.", "The highest power factor is sought among the dopings of 10¹⁷ to 10²¹ per cm³ that give the coefficient the carriers' own sign, and leave the Fermi level within 0.5 eV of the gap. At 300 K it is still rising at one of those limits. At 300 and 600 K its coefficient is under 100 μV/K in size, so the carriers' own conduction of heat would leave a poor thermoelectric.", "The remaining notes are on the crystal's structure and ground state.", "At its size, the gap in r²SCAN+rVV10 is typically 20 to 40% too narrow, by our tests, and can be under half the real one."]}, "run_times": {"this_property": ["r²SCAN single point (18 atoms, 18 k-points): 11 s on 4 vCPUs (AMD EPYC).", "r²SCAN single point (18 atoms, 84 k-points): 12 s on 16 vCPUs (AMD EPYC).", "r²SCAN single point with band energies (18 atoms, 48 k-points, bands at 122 k-points): 20 s on 16 vCPUs (AMD EPYC).", "r²SCAN single point with band energies (18 atoms, 48 k-points, bands at 5 k-points): 21 s on 4 vCPUs (AMD EPYC).", "r²SCAN+SOC single point with band energies, 6 runs (18 atoms, 40 k-points): from 33 s (bands at 33 k-points) to 3.2 min (bands at 240 k-points) on 16 vCPUs, summing to 12 min.", "BoltzTraP2, band interpolation and Boltzmann transport, 3 runs (18 atoms, 12 bands): from 6 s (490 irreducible k-points) to 14 s (918 irreducible k-points) on 4 vCPUs (AMD EPYC), summing to 32 s.", "Together these used 3.4 vCPU-hours."]}}